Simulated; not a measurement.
{"formula": "RbKAgAs", "space_group": "P2_1/m", "property": "spin–orbit splittings at the band edges", "method": {"name": "r²SCAN with spin–orbit coupling", "program": "dft", "known_error": "In our tests on 11 semiconductors with no atom heavier than tellurium, r²SCAN's split-off energies were typically 5% under the measured ones (in Carrier and Wei, arXiv:cond-mat/0403409), while its gaps are usually too narrow, and its spin splittings have had only one test against measurement (Sakano et al., arXiv:1205.3005)."}, "notes": ["The bands, and so the gap, were made self-consistent with spin–orbit coupling, with no atom moved.", "The crystal has an inversion, which with time reversal keeps every level twofold, so no band's spins are split.", "Coordinates of k are in the reciprocal axes of the conventional cell.", "The remaining notes are on the crystal's structure and ground state.", "The gap in r²SCAN+rVV10 is typically 20 to 30% too narrow, by our tests."], "values": {"r²SCAN_gap_without_the_coupling_eV": 1.49, "r²SCAN_gap_with_the_coupling_eV": 1.48, "valence_top_at": "zone-boundary point k = (0.5, 0, −0.5)", "conduction_bottom_at": "Γ", "valence_spin_splitting_meV": 0, "valence_spin_splitting_coefficient_α_eV_Å": 0, "conduction_spin_splitting_meV": 0, "conduction_spin_splitting_coefficient_α_eV_Å": 0}, "structure": {"cell": {"a": 6.288, "b": 6.018, "c": 6.645, "beta": 104.08}, "sites": [["Rb", "2e", 0.4575, 0.25, 0.817], ["K", "2e", 0.8075, 0.25, 0.485], ["Ag", "2a", 0, 0, 0], ["As", "2e", 0.2427, 0.25, 0.2674]], "relaxed_in": "r²SCAN+rVV10", "starting_structure": "a calculated one from the Open Quantum Materials Database"}, "ground_state": {"method": "r²SCAN+rVV10", "program": "dft", "energy_above_hull_meV_per_atom": 1, "magnetic_order": "none"}, "notes_on_the_results": {"notes": ["Without the coupling, neither edge is a threefold level that lies clear of the other bands, so no split-off energy is given."]}, "run_times": {"this_property": ["r²SCAN single point, 2 runs (8 atoms): 5 s (36 k-points) and 27 s (150 k-points) on 4 vCPUs.", "r²SCAN single point with band energies (8 atoms, 36 k-points, bands at 112 k-points): 7 s on 16 vCPUs (AMD EPYC).", "r²SCAN single point with band energies (8 atoms, 36 k-points, bands at 25 k-points): 7 s on 4 vCPUs (AMD EPYC).", "r²SCAN+SOC single point with band energies (8 atoms, 36 k-points, with a search for the band edges over many further k-points): 11 s on 16 vCPUs (AMD EPYC).", "Together these used 7.4 vCPU-minutes."]}}